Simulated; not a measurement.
{"formula": "Fe4(PO4)3", "space_group": "C2/c", "property": "magnetic ground state among collinear orders", "method": {"name": "r²SCAN+U (U = 2.5 eV on Fe)", "program": "dft", "known_error": "On oxides and halides with a U in our tests, it told rightly whether a magnet has a net moment or is an antiferromagnet in 158 of 184, missed measured ordered moments by 0.3 μB on average, and gave an order to 10 of 11 that really have none. Its competing phases and elements may have used any of our builds. Put on one zero, their energies agreed within 0.13 meV per atom in nine of ten, but about one magnetic run in fifty ended in another state."}, "notes": ["The moments are spins alone, and a site's is that within a sphere whose radius is about 0.4 of its atom's shortest bond.", "A label such as Fe1 counts that element's sites, in the structure's order.", "In our tests on oxides, the gap in r²SCAN with a U missed measured ones by 0.5 eV on average, and was about as often too wide as too narrow."], "caution": "Some of these results are doubtful; see the notes after them.", "values": {"magnetic_order": "antiferromagnetic", "kind_of_order_is_decided_in_this_method": true, "net_moment_μB_per_formula_unit": 0.0, "site_moments_μB": {"Fe1": [3.39, -3.39], "Fe2": [3.48, -3.48], "Fe3": [3.76, -3.76], "O1": [0.06, -0.06], "O3": [0.07, -0.07], "O4": [0.06, -0.06], "O5": [0.05, -0.05], "O6": [0.08, -0.08]}, "list_of_orders": [{"order": "the ground state's order (spins opposed in none of the Fe3–Fe3 pairs at 3.09 Å, none of the Fe1–Fe2 pairs at 3.20 Å, all of the Fe1–Fe1 pairs at 3.26 Å, none of the Fe2–Fe3 pairs at 3.27 Å and all of the Fe1–Fe3 pairs at 3.76 Å)", "energy_meV_per_magnetic_atom": -14.3}, {"order": "spins opposed in none of the Fe3–Fe3 pairs at 3.09 Å, all of the Fe1–Fe2 pairs at 3.20 Å, all of the Fe1–Fe1 pairs at 3.26 Å, all of the Fe2–Fe3 pairs at 3.27 Å and all of the Fe1–Fe3 pairs at 3.76 Å", "energy_meV_per_magnetic_atom": -12.2}, {"order": "spins opposed in none of the Fe3–Fe3 pairs at 3.09 Å, none of the Fe1–Fe2 pairs at 3.20 Å, all of the Fe1–Fe1 pairs at 3.26 Å, half of the Fe2–Fe3 pairs at 3.27 Å and half of the Fe1–Fe3 pairs at 3.76 Å", "energy_meV_per_magnetic_atom": -11.2}, {"order": "parallel spins", "energy_meV_per_magnetic_atom": 0}, {"order": "spins opposed in all of the Fe3–Fe3 pairs at 3.09 Å, none of the Fe1–Fe2 pairs at 3.20 Å, none of the Fe1–Fe1 pairs at 3.26 Å, none of the Fe2–Fe3 pairs at 3.27 Å and all of the Fe1–Fe3 pairs at 3.76 Å", "energy_meV_per_magnetic_atom": 31}]}, "structure": {"cell": {"a": 12.143, "b": 12.539, "c": 6.526, "beta": 114.83}, "sites": [["Fe", "4e", 0, 0.0039, 0.25], ["Fe", "4e", 0, 0.2593, 0.25], ["Fe", "8f", 0.2165, 0.3434, 0.1176], ["P", "4e", 0, 0.7872, 0.25], ["P", "8f", 0.2386, 0.3887, 0.6258], ["O", "8f", 0.0435, 0.2811, 0.9633], ["O", "8f", 0.0984, 0.1318, 0.7539], ["O", "8f", 0.1238, 0.1142, 0.3242], ["O", "8f", 0.1661, 0.3368, 0.3927], ["O", "8f", 0.1983, 0.5015, 0.6336], ["O", "8f", 0.2228, 0.3186, 0.8076]], "relaxed_in": "r²SCAN+U (U = 2.5 eV on Fe)", "starting_structure": "a calculated one from the Materials Project"}, "ground_state": {"method": "r²SCAN+U", "program": "dft", "energy_above_hull_meV_per_atom": 19}, "notes_on_the_results": {"notes": ["By their coarse meshes of k-points, the list's energies can be several meV off.", "Spins are parallel out to 3.20 Å, and opposed in all of the Fe1–Fe1 pairs at 3.26 Å and in none of the Fe2–Fe3 pairs at 3.27 Å. The spins form alternating (1 0 −1) layers, 1.0 to 1.3 Å apart.", "This is the lowest state found from 59 collinear starts. The list's distances and energies, per Fe, are from rougher runs with fewer k-points, on the structure relaxed from parallel spins. With the full k-points, and relaxed only where that promised a gain, this state lies 14.3 meV per Fe below parallel spins. Relaxing this order promised next to no gain, so its structure is the one to which the parallel start relaxed. The list leaves out further states, from −10.6 up. In the list, the state at +31 is a metal.", "The electrons with a U may settle in several states, and this is the lowest that a search found in this cell. A run that starts from free atoms' orbitals, with high parallel spins, ends instead in another insulating state. That lies 29 meV per atom above the lowest state that a search of the orbitals finds, with both on a starting guess that a learned potential had relaxed and DFT hadn't."]}}